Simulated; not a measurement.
{"formula": "Ba2SnSbSe5", "space_group": "Cmc2_1", "property": "Mössbauer parameters", "of": {"nucleus": "121Sb"}, "method": {"name": "r²SCAN+rVV10", "program": "dft", "known_error": "In our tests its isomer shifts missed 16 measured ones by 0.5 mm/s on average, and its quadrupole couplings missed 83 measured ones of various elements, three of them Sb's, by 10% in the median."}, "notes": ["The parameters are for atoms at rest. Velocities are for the γ ray of 37.13 keV. The coupling is eQVzz, for the ground level's tabulated quadrupole moment Q of −543 mb (Stone, IAEA, INDC(NDS)-0833, 2021).", "The isomer shift is against InSb, from the density at the nucleus by a straight line that is fitted to the measured shifts of 16 sites. In our tests that line put InSb itself at +0.47 mm/s, and not at zero. How well it ranks similar crystals hasn't been tested.", "Spin–orbit coupling is left out, which can move the gradients at and beside Sn and Sb. In our tests it moved some heavy elements' by next to nothing, and Bi's in Bi₂Se₃ by over half."], "structure": {"cell": {"a": 4.647, "b": 18.718, "c": 12.581}, "sites": [["Ba", "4a", 0, 0.1148, 0], ["Ba", "4a", 0, 0.126, 0.3817], ["Sn", "4a", 0, 0.4404, 0.2368], ["Sb", "4a", 0, 0.2187, 0.665], ["Se", "4a", 0, 0.0402, 0.6462], ["Se", "4a", 0, 0.2865, 0.0279], ["Se", "4a", 0, 0.3107, 0.3238], ["Se", "4a", 0, 0.3562, 0.6883], ["Se", "4a", 0, 0.4976, 0.9196]], "relaxed_in": "r²SCAN+rVV10", "starting_structure": "a calculated one from the Alexandria database"}, "values": {"sites": {"Sb": {"isomer_shift_mm_per_s": -6.88, "quadrupole_coupling_mm_per_s": -6.65, "Vzz_1e21_V_per_m2": 15.2, "asymmetry": 0.78, "Vzz_axis": "along a"}}}, "ground_state": {"method": "r²SCAN+rVV10", "program": "dft", "energy_above_hull_meV_per_atom": 35, "magnetic_order": "none"}, "notes_on_the_results": {"notes": ["By Löwdin's projections, Sb's valence shell holds 1.90 s and 2.45 p electrons, of which the p orbital along the axis of Vzz holds 0.76 electrons, and the two across it 0.85 each on average. These counts move charge from anions to cations, so they compare only between sites with like neighbours, and to about 0.03 electron. In our tests an imbalance of under 0.2 electron followed the gradient poorly. In a few test crystals an s electron was worth about −19 mm/s of shift, and a p electron +1."]}, "run_times": {"this_property": ["r²SCAN+rVV10 single point with electric field gradients, 2 runs (18 atoms): 60 s (180 k-points) and 73 s (432 k-points) on 16 vCPUs (AMD EPYC).", "r²SCAN+rVV10 single point (18 atoms, 180 k-points): 45 s on 16 vCPUs (AMD EPYC).", "Together these used 47 vCPU-minutes."]}}